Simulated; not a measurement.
{"material": "amorphous HfTiO₄ on InGaAs₂", "family": "amorphous insulators on silicon, germanium and other cubic channels", "design": {"channel": "InGaAs2", "host": "Ti", "guest": "Hf", "share": 0.5, "nitrogen": 0}, "what": "one periodic stack of amorphous HfTiO₄ and InGaAs₂(001), with two interfaces", "formula": "Ga24Hf23In24Ti23As40O104", "method": "A stack is periodic, with two abrupt interfaces on InGaAs₂(001), and has no native oxide, interlayer, hydrogen or fixed charge. Both of the channel's faces end in Ga and In. The insulator has just enough extra anions to take the electrons of the faces' cut bonds. The channel is an unstrained, ordered cell of eight atoms, and not a random alloy. The insulator was melted and quenched between the faces by the learned potential PET-MAD, with every mass set to 25 u, under restraints that keep the channel whole, its back bonds free of anions, the anions apart and the film unpolarised. Then r²SCAN relaxed it for up to about eight steps at one k-point, with the channel's inner planes held, and lined up the two sides by the potentials at their atoms. The insulator's edges are medians over 6 cells of the glass alone, which PET-MAD quenched and r²SCAN relaxed. They are from PBE0 with 1/ε∞ of exact exchange, in one snapshot of PET-MAD's zero-point and 300 K vibrations. The channel's edges are HSE06's at r²SCAN's lattice, with the valence edge raised as spin–orbit coupling raises r²SCAN's. The code is our DFT code, but for the channel's lattice and spin–orbit shift and the glass's ε∞, which are VASP's.", "check_against_measurements": {"summary": "This method failed its check, against internal photoemission from one group on 12 channels and photoemission from seven groups on silicon. Between channels, a change in the insulator's conduction edge over the channel's valence edge was 0.68 eV off (root mean square), where 0.5 was allowed and predicting no change gives 0.70. A change of insulator was 0.69 eV off for electrons, against 0.64, and 0.87 for holes, against 0.92. Without silica, both were about twice as far off as predicting no change. Against internal photoemission, the conduction edges of insulators other than silica lay 0.5 eV too low on silicon, on average, and 0.5 eV too high on germanium. Barriers for holes were 0.7 eV too high on average, and Al₂O₃'s and HfO₂'s on silicon 0.9 to 2.3 eV too high. Nine of the alloy channels weren't compared, SiGe among them. The channel's gap, which the barrier for electrons subtracts, is unchecked, as are the density, the permittivity and the bonds.", "properties": {}}, "caveats": ["The potential feels no long-range field, and it sets where the ions near the interface end up, and so the interface's dipole. Melting eight pairs again in r²SCAN moved their mean barriers by up to 0.7 eV, and the standard errors leave that out.", "A stack has a gap if r²SCAN gives it over 0.3 eV at its one k-point. The others are averaged in, and the mean is unsound if they are the majority.", "By our own rule, a cell is partly crystallised if its cations' strongest Bragg peak is over half a perfect crystal's. Glassy ones have 0.15 to 0.4 of it, and some lie between.", "The hybrid's gaps of these glasses can miss those of real films by about 2 eV either way. Silica's is 9.9 eV against a measured 8.9 (Afanas'ev and Stesmans, 2000)."], "against_photoemission": "This very pair wasn't compared. In the check's HfO₂ on InGaAs₂, the insulator's conduction edge over the channel's valence edge is within 0.1 eV of one group's measured value, and the barrier for holes is 0.55 eV above what follows from that group's gap of the insulator. This design may miss by another amount.", "this_stack": {"electron_barrier_ev": 1.934, "hole_barrier_ev": 2.676, "r2scan_gap_at_one_k_point_ev": 1.212}, "mean_of_all_stacks": {"electron_barrier_ev": 1.813, "hole_barrier_ev": 2.796, "percent_with_a_gap": 100.0}, "partly_crystallised": false, "strongest_bragg_peak_of_the_cations": 0.234, "mean_atom_of_the_channel_faces": {"bonds_to_insulator_anions": 2.25, "bonds_to_insulator_cations": 0.062, "bonds_along_the_face": 0.0, "share_with_under_four_bonds": 0.0}, "largest_force_left_ev_angstrom": 0.089, "quench_ps": 13.8, "structure_from_learned_potential": {"lattice_angstrom": [[11.782, 0.0, 0.0], [0.0, 11.782, 0.0], [0.0, 0.0, 31.145]], "sites_fractional": [["Ga", 0.0108, 0.0299, 0.4662], ["In", 0.2561, 0.2417, 0.4745], ["Ga", 0.0035, 0.4895, 0.4583], ["In", 0.2535, 0.7699, 0.4715], ["Ga", 0.4821, 0.9662, 0.4738], ["In", 0.7687, 0.2962, 0.4814], ["Ga", 0.4523, 0.4748, 0.4646], ["In", 0.804, 0.8092, 0.4886], ["As", 0.1247, 0.3602, 0.4202], ["As", 0.3862, 0.1146, 0.4262], ["As", 0.1091, 0.8795, 0.4239], ["As", 0.378, 0.6329, 0.4213], ["As", 0.6079, 0.3728, 0.4286], ["As", 0.8758, 0.1463, 0.4262], ["As", 0.6283, 0.8667, 0.4321], ["As", 0.8773, 0.636, 0.4283], ["Ga", 0.9981, 0.2505, 0.3761], ["In", 0.249, 0.0005, 0.3774], ["Ga", 0.9965, 0.7469, 0.3779], ["In", 0.2493, 0.4995, 0.3764], ["Ga", 0.4986, 0.2416, 0.3789], ["In", 0.7486, 0.0022, 0.381], ["Ga", 0.5073, 0.7497, 0.379], ["In", 0.7476, 0.5037, 0.3798], ["As", 0.1151, 0.125, 0.331], ["As", 0.385, 0.375, 0.331], ["As", 0.1151, 0.625, 0.331], ["As", 0.385, 0.875, 0.331], ["As", 0.6151, 0.125, 0.331], ["As", 0.885, 0.375, 0.331], ["As", 0.6151, 0.625, 0.331], ["As", 0.885, 0.875, 0.331], ["Ga", 0.0, 0.0, 0.2837], ["In", 0.25, 0.25, 0.2837], ["Ga", 0.0, 0.5, 0.2837], ["In", 0.25, 0.75, 0.2837], ["Ga", 0.5, 0.0, 0.2837], ["In", 0.75, 0.25, 0.2837], ["Ga", 0.5, 0.5, 0.2837], ["In", 0.75, 0.75, 0.2837], ["As", 0.1151, 0.375, 0.2364], ["As", 0.385, 0.125, 0.2364], ["As", 0.1151, 0.875, 0.2364], ["As", 0.385, 0.625, 0.2364], ["As", 0.6151, 0.375, 0.2364], ["As", 0.885, 0.125, 0.2364], ["As", 0.6151, 0.875, 0.2364], ["As", 0.885, 0.625, 0.2364], ["Ga", 0.0, 0.25, 0.1891], ["In", 0.25, 0.0, 0.1891], ["Ga", 0.0, 0.75, 0.1891], ["In", 0.25, 0.5, 0.1891], ["Ga", 0.5, 0.25, 0.1891], ["In", 0.75, 0.0, 0.1891], ["Ga", 0.5, 0.75, 0.1891], ["In", 0.75, 0.5, 0.1891], ["As", 0.1151, 0.125, 0.1419], ["As", 0.385, 0.375, 0.1419], ["As", 0.1151, 0.625, 0.1419], ["As", 0.385, 0.875, 0.1419], ["As", 0.6151, 0.125, 0.1419], ["As", 0.885, 0.375, 0.1419], ["As", 0.6151, 0.625, 0.1419], ["As", 0.885, 0.875, 0.1419], ["Ga", 0.0005, 0.995, 0.0926], ["In", 0.252, 0.2498, 0.0919], ["Ga", 0.0041, 0.4915, 0.0949], ["In", 0.254, 0.7504, 0.0924], ["Ga", 0.4953, 0.0032, 0.0953], ["In", 0.7602, 0.2432, 0.0934], ["Ga", 0.497, 0.502, 0.0955], ["In", 0.7546, 0.7473, 0.0934], ["As", 0.1125, 0.3703, 0.0435], ["As", 0.3867, 0.1213, 0.043], ["As", 0.1132, 0.8684, 0.0438], ["As", 0.3899, 0.6229, 0.0433], ["As", 0.6206, 0.3791, 0.0527], ["As", 0.8913, 0.1201, 0.0408], ["As", 0.6147, 0.8828, 0.0506], ["As", 0.8864, 0.6091, 0.0495], ["Ga", 0.0097, 0.2416, 0.9892], ["In", 0.2099, 0.0318, 0.9998], ["Ga", 0.0088, 0.7155, 0.9998], ["In", 0.2316, 0.5161, 0.9987], ["Ga", 0.5207, 0.2525, 0.0048], ["In", 0.7287, 0.0134, 0.9986], ["Ga", 0.5246, 0.7463, 0.0017], ["In", 0.7308, 0.5112, 1.0], ["O", 0.4972, 0.8617, 0.5889], ["O", 0.7847, 0.2941, 0.5513], ["Hf", 0.9623, 0.7879, 0.8442], ["Ti", 0.5779, 0.555, 0.5643], ["Hf", 0.39, 0.6608, 0.7018], ["O", 0.7259, 0.5279, 0.538], ["O", 0.0257, 0.0685, 0.7909], ["Hf", 0.1464, 0.1258, 0.56], ["O", 0.8971, 0.9634, 0.5008], ["Hf", 0.8828, 0.0112, 0.566], ["Ti", 0.3357, 0.8285, 0.9258], ["O", 0.3868, 0.8423, 0.6793], ["O", 0.7651, 0.3069, 0.6452], ["O", 0.5779, 0.7172, 0.5419], ["Ti", 0.6282, 0.0835, 0.7624], ["O", 0.2662, 0.7012, 0.9349], ["O", 0.3362, 0.6503, 0.7599], ["O", 0.7759, 0.6238, 0.7299], ["O", 0.0068, 0.6717, 0.681], ["Hf", 0.1513, 0.5961, 0.9035], ["O", 0.73, 0.1019, 0.6966], ["Hf", 0.4994, 0.1905, 0.8627], ["Ti", 0.8035, 0.5916, 0.7867], ["O", 0.6607, 0.6755, 0.9851], ["O", 0.3415, 0.2371, 0.8995], ["O", 0.6339, 0.6484, 0.8992], ["Hf", 0.3849, 0.5987, 0.8181], ["O", 0.9301, 0.6561, 0.8081], ["Ti", 0.7687, 0.9836, 0.6577], ["O", 0.1217, 0.1164, 0.4937], ["O", 0.8999, 0.9391, 0.6266], ["O", 0.2441, 0.586, 0.8497], ["O", 0.5163, 0.0893, 0.8038], ["O", 0.7949, 0.7881, 0.8759], ["O", 0.3945, 0.899, 0.7706], ["O", 0.2534, 0.9968, 0.5791], ["O", 0.7169, 0.6745, 0.6039], ["O", 0.5646, 0.2512, 0.5668], ["O", 0.4665, 0.821, 0.9555], ["O", 0.4564, 0.4888, 0.8778], ["O", 0.7544, 0.0957, 0.6035], ["Hf", 0.2799, 0.1885, 0.7819], ["O", 0.7275, 0.9213, 0.9406], ["Hf", 0.9615, 0.3431, 0.5566], ["O", 0.1513, 0.1716, 0.6258], ["O", 0.7297, 0.7529, 0.794], ["O", 0.2552, 0.9694, 0.9374], ["Ti", 0.4266, 0.1779, 0.6844], ["O", 0.7851, 0.3666, 0.8721], ["O", 0.4654, 0.4772, 0.7812], ["Hf", 0.4508, 0.9184, 0.8321], ["O", 0.05, 0.9746, 0.5636], ["O", 0.3389, 0.8389, 0.8678], ["Ti", 0.6974, 0.2447, 0.5966], ["O", 0.6609, 0.8915, 0.6421], ["O", 0.9006, 0.6972, 0.5344], ["O", 0.0911, 0.1235, 0.8784], ["O", 0.0742, 0.9188, 0.7211], ["Hf", 0.3703, 0.9397, 0.6234], ["O", 0.0883, 0.572, 0.4966], ["O", 0.6803, 0.5671, 0.8288], ["O", 0.614, 0.8967, 0.8519], ["O", 0.1299, 0.3155, 0.5635], ["O", 0.9277, 0.2401, 0.8204], ["Ti", 0.9579, 0.1117, 0.8545], ["O", 0.5059, 0.0567, 0.7105], ["O", 0.5806, 0.4496, 0.6076], ["O", 0.8497, 0.2755, 0.7367], ["Hf", 0.7472, 0.9766, 0.8814], ["O", 0.1341, 0.7839, 0.5282], ["O", 0.0252, 0.1518, 0.7008], ["Hf", 0.2527, 0.0902, 0.8914], ["O", 0.6299, 0.2673, 0.7473], ["O", 0.2608, 0.4641, 0.9335], ["Ti", 0.2078, 0.3214, 0.6236], ["Ti", 0.4585, 0.1428, 0.5564], ["O", 0.3273, 0.294, 0.6623], ["Hf", 0.6272, 0.4753, 0.8824], ["Hf", 0.1142, 0.5929, 0.6413], ["Ti", 0.6473, 0.7255, 0.8468], ["O", 0.3108, 0.1862, 0.5379], ["O", 0.8269, 0.442, 0.7849], ["O", 0.6308, 0.9287, 0.7512], ["Hf", 0.9931, 0.8328, 0.6725], ["O", 0.5596, 0.3096, 0.9047], ["O", 0.3914, 0.2777, 0.8194], ["Ti", 0.8232, 0.6003, 0.5701], ["O", 0.849, 0.1295, 0.8984], ["Hf", 0.7726, 0.7348, 0.9388], ["Ti", 0.0637, 0.6539, 0.5439], ["Ti", 0.7333, 0.2555, 0.6995], ["Ti", 0.1311, 0.9632, 0.7766], ["O", 0.6474, 0.1762, 0.9762], ["Hf", 0.7108, 0.7758, 0.7316], ["O", 0.0944, 0.6079, 0.9719], ["O", 0.3236, 0.6563, 0.5168], ["O", 0.319, 0.4107, 0.49], ["O", 0.0491, 0.7245, 0.8892], ["O", 0.8326, 0.8713, 0.6986], ["Ti", 0.4604, 0.4005, 0.6421], ["O", 0.3195, 0.0665, 0.6659], ["O", 0.4336, 0.3545, 0.9733], ["O", 0.253, 0.0577, 0.8242], ["O", 0.6482, 0.1225, 0.8834], ["O", 0.6045, 0.324, 0.8257], ["O", 0.4981, 0.4891, 0.5216], ["O", 0.127, 0.159, 0.967], ["O", 0.5287, 0.0601, 0.5163], ["Ti", 0.4167, 0.7508, 0.5525], ["O", 0.7453, 0.1183, 0.7948], ["O", 0.2508, 0.641, 0.6674], ["Hf", 0.7696, 0.2975, 0.8045], ["O", 0.133, 0.915, 0.6436], ["O", 0.0289, 0.468, 0.8948], ["Ti", 0.387, 0.3825, 0.9202], ["O", 0.9431, 0.5031, 0.5827], ["O", 0.7031, 0.4231, 0.9419], ["O", 0.2268, 0.0669, 0.7405], ["O", 0.1159, 0.4208, 0.6477], ["O", 0.4292, 0.61, 0.584], ["O", 0.749, 0.8869, 0.553], ["O", 0.9024, 0.9607, 0.8504], ["O", 0.5446, 0.2681, 0.6621], ["O", 0.4965, 0.7289, 0.827], ["Ti", 0.4976, 0.3347, 0.7793], ["O", 0.3912, 0.8587, 0.501], ["O", 0.0954, 0.8491, 0.8096], ["Hf", 0.0036, 0.2159, 0.7581], ["O", 0.1707, 0.5664, 0.5766], ["Ti", 0.1507, 0.8616, 0.5836], ["O", 0.4231, 0.0429, 0.8785], ["O", 0.9618, 0.1677, 0.5606], ["O", 0.4519, 0.5111, 0.6803], ["O", 0.4016, 0.2457, 0.739], ["O", 0.1501, 0.2855, 0.7719], ["Hf", 0.7239, 0.2461, 0.9239], ["Hf", 0.1519, 0.0575, 0.681], ["O", 0.9027, 0.7928, 0.9699], ["O", 0.8997, 0.3136, 0.9527], ["O", 0.8492, 0.5811, 0.9323], ["O", 0.3405, 0.3994, 0.5971], ["Hf", 0.3163, 0.5052, 0.5468], ["O", 0.9293, 0.3838, 0.4961], ["O", 0.2959, 0.7967, 0.5909], ["Ti", 0.6487, 0.8126, 0.5867], ["Ti", 0.8935, 0.4403, 0.9142], ["Ti", 0.4786, 0.9027, 0.7242], ["O", 0.5474, 0.7481, 0.7165], ["O", 0.0529, 0.7387, 0.6044], ["O", 0.4655, 0.0773, 0.608]]}, "structure_after_r2scan": {"lattice_angstrom": [[11.782, 0.0, 0.0], [0.0, 11.782, 0.0], [0.0, 0.0, 31.145]], "sites_fractional": [["Ga", 0.0141, 0.0324, 0.4676], ["In", 0.2565, 0.2466, 0.4772], ["Ga", 0.0048, 0.494, 0.4593], ["In", 0.2555, 0.7713, 0.4714], ["Ga", 0.4835, 0.9741, 0.4759], ["In", 0.7749, 0.2974, 0.4803], ["Ga", 0.4556, 0.4776, 0.4665], ["In", 0.8071, 0.8095, 0.4897], ["As", 0.1257, 0.363, 0.4217], ["As", 0.3872, 0.1193, 0.4283], ["As", 0.1093, 0.8808, 0.4249], ["As", 0.3815, 0.6343, 0.4223], ["As", 0.6091, 0.3719, 0.4297], ["As", 0.8795, 0.1478, 0.4266], ["As", 0.6297, 0.8693, 0.4343], ["As", 0.8774, 0.6393, 0.4293], ["Ga", 0.0011, 0.2527, 0.3762], ["In", 0.2508, 0.0022, 0.3784], ["Ga", 0.9972, 0.7481, 0.378], ["In", 0.2513, 0.5019, 0.3771], ["Ga", 0.4993, 0.243, 0.379], ["In", 0.7491, 0.0026, 0.3818], ["Ga", 0.5088, 0.7522, 0.3794], ["In", 0.7477, 0.5043, 0.3807], ["As", 0.1151, 0.125, 0.331], ["As", 0.385, 0.375, 0.331], ["As", 0.1151, 0.625, 0.331], ["As", 0.385, 0.875, 0.331], ["As", 0.6151, 0.125, 0.331], ["As", 0.885, 0.375, 0.331], ["As", 0.6151, 0.625, 0.331], ["As", 0.885, 0.875, 0.331], ["Ga", 0.0, 0.0, 0.2837], ["In", 0.25, 0.25, 0.2837], ["Ga", 0.0, 0.5, 0.2837], ["In", 0.25, 0.75, 0.2837], ["Ga", 0.5, 0.0, 0.2837], ["In", 0.75, 0.25, 0.2837], ["Ga", 0.5, 0.5, 0.2837], ["In", 0.75, 0.75, 0.2837], ["As", 0.1151, 0.375, 0.2364], ["As", 0.385, 0.125, 0.2364], ["As", 0.1151, 0.875, 0.2364], ["As", 0.385, 0.625, 0.2364], ["As", 0.6151, 0.375, 0.2364], ["As", 0.885, 0.125, 0.2364], ["As", 0.6151, 0.875, 0.2364], ["As", 0.885, 0.625, 0.2364], ["Ga", 0.0, 0.25, 0.1891], ["In", 0.25, 0.0, 0.1891], ["Ga", 0.0, 0.75, 0.1891], ["In", 0.25, 0.5, 0.1891], ["Ga", 0.5, 0.25, 0.1891], ["In", 0.75, 0.0, 0.1891], ["Ga", 0.5, 0.75, 0.1891], ["In", 0.75, 0.5, 0.1891], ["As", 0.1151, 0.125, 0.1419], ["As", 0.385, 0.375, 0.1419], ["As", 0.1151, 0.625, 0.1419], ["As", 0.385, 0.875, 0.1419], ["As", 0.6151, 0.125, 0.1419], ["As", 0.885, 0.375, 0.1419], ["As", 0.6151, 0.625, 0.1419], ["As", 0.885, 0.875, 0.1419], ["Ga", 0.0003, 0.9948, 0.0925], ["In", 0.2513, 0.2498, 0.0917], ["Ga", 0.0034, 0.4923, 0.095], ["In", 0.2529, 0.7508, 0.0923], ["Ga", 0.4944, 0.0037, 0.0952], ["In", 0.7582, 0.2445, 0.0935], ["Ga", 0.4973, 0.5016, 0.0953], ["In", 0.754, 0.7476, 0.0938], ["As", 0.109, 0.3698, 0.0441], ["As", 0.3838, 0.1193, 0.0428], ["As", 0.1098, 0.8663, 0.0438], ["As", 0.3877, 0.6212, 0.0437], ["As", 0.6197, 0.3795, 0.0521], ["As", 0.8869, 0.1186, 0.0417], ["As", 0.6121, 0.8803, 0.0512], ["As", 0.8817, 0.6068, 0.0504], ["Ga", 0.0034, 0.2405, 0.9912], ["In", 0.2056, 0.0305, 1.0], ["Ga", 0.004, 0.7114, 0.0008], ["In", 0.2289, 0.5151, 0.9994], ["Ga", 0.5168, 0.2519, 0.0055], ["In", 0.7242, 0.0112, 0.9996], ["Ga", 0.5197, 0.7458, 0.0024], ["In", 0.7292, 0.5102, 0.9982], ["O", 0.4987, 0.8716, 0.5887], ["O", 0.7838, 0.2895, 0.5504], ["Hf", 0.956, 0.7835, 0.8449], ["Ti", 0.5796, 0.5617, 0.5662], ["Hf", 0.3889, 0.6582, 0.7023], ["O", 0.7276, 0.5302, 0.5391], ["O", 0.0095, 0.0642, 0.7899], ["Hf", 0.1471, 0.1284, 0.5623], ["O", 0.9025, 0.9632, 0.5028], ["Hf", 0.8855, 0.0121, 0.5669], ["Ti", 0.3282, 0.826, 0.9264], ["O", 0.3902, 0.8374, 0.6799], ["O", 0.7678, 0.2999, 0.6445], ["O", 0.5789, 0.7242, 0.5416], ["Ti", 0.6281, 0.0779, 0.7643], ["O", 0.2587, 0.6989, 0.9367], ["O", 0.3345, 0.6475, 0.7602], ["O", 0.7752, 0.6178, 0.7307], ["O", 0.004, 0.6677, 0.6808], ["Hf", 0.1447, 0.5942, 0.9045], ["O", 0.7282, 0.0975, 0.6971], ["Hf", 0.4915, 0.1833, 0.8632], ["Ti", 0.8022, 0.5858, 0.7873], ["O", 0.6551, 0.6747, 0.9858], ["O", 0.3313, 0.2322, 0.8992], ["O", 0.6315, 0.6394, 0.8996], ["Hf", 0.3781, 0.593, 0.8185], ["O", 0.9281, 0.6482, 0.8102], ["Ti", 0.7687, 0.9785, 0.6587], ["O", 0.1232, 0.1198, 0.4964], ["O", 0.9, 0.9379, 0.6274], ["O", 0.2382, 0.5832, 0.851], ["O", 0.5165, 0.08, 0.8053], ["O", 0.7903, 0.7806, 0.8772], ["O", 0.3949, 0.8937, 0.7714], ["O", 0.2568, 0.0005, 0.5816], ["O", 0.7139, 0.6745, 0.6042], ["O", 0.5591, 0.2555, 0.5729], ["O", 0.4578, 0.8213, 0.9571], ["O", 0.4482, 0.4822, 0.8781], ["O", 0.7525, 0.09, 0.6034], ["Hf", 0.2716, 0.1828, 0.7801], ["O", 0.7241, 0.9169, 0.9417], ["Hf", 0.9596, 0.3435, 0.558], ["O", 0.1534, 0.1741, 0.6282], ["O", 0.729, 0.7479, 0.7946], ["O", 0.2465, 0.9671, 0.9372], ["Ti", 0.431, 0.1697, 0.6819], ["O", 0.7773, 0.36, 0.8729], ["O", 0.4559, 0.4683, 0.7827], ["Hf", 0.4487, 0.909, 0.833], ["O", 0.0528, 0.978, 0.5666], ["O", 0.334, 0.8321, 0.8683], ["Ti", 0.7009, 0.2388, 0.5963], ["O", 0.6596, 0.8871, 0.6435], ["O", 0.9039, 0.6953, 0.5365], ["O", 0.0784, 0.118, 0.8795], ["O", 0.0653, 0.9139, 0.7215], ["Hf", 0.3716, 0.9393, 0.6257], ["O", 0.0916, 0.5792, 0.4962], ["O", 0.6763, 0.5603, 0.8288], ["O", 0.6091, 0.8876, 0.8537], ["O", 0.1284, 0.3185, 0.5659], ["O", 0.9214, 0.2386, 0.8203], ["Ti", 0.9477, 0.1077, 0.8535], ["O", 0.5066, 0.0512, 0.7119], ["O", 0.5822, 0.4586, 0.61], ["O", 0.8386, 0.2723, 0.7367], ["Hf", 0.7406, 0.9716, 0.8822], ["O", 0.136, 0.7909, 0.5291], ["O", 0.0164, 0.1455, 0.7011], ["Hf", 0.2425, 0.0862, 0.8902], ["O", 0.627, 0.2571, 0.7504], ["O", 0.2541, 0.461, 0.9344], ["Ti", 0.2119, 0.3244, 0.6236], ["Ti", 0.4557, 0.1458, 0.5615], ["O", 0.3376, 0.2857, 0.6594], ["Hf", 0.6191, 0.4667, 0.8819], ["Hf", 0.1139, 0.5915, 0.6416], ["Ti", 0.6447, 0.7168, 0.8475], ["O", 0.3111, 0.1927, 0.5423], ["O", 0.8253, 0.4365, 0.7867], ["O", 0.6318, 0.9229, 0.7521], ["Hf", 0.9916, 0.8285, 0.6718], ["O", 0.55, 0.3022, 0.9056], ["O", 0.3851, 0.2669, 0.8186], ["Ti", 0.8244, 0.5989, 0.5722], ["O", 0.8389, 0.1257, 0.8979], ["Hf", 0.7691, 0.7315, 0.9402], ["Ti", 0.0664, 0.6599, 0.5436], ["Ti", 0.7233, 0.2512, 0.6981], ["Ti", 0.1176, 0.9609, 0.7765], ["O", 0.6439, 0.1733, 0.978], ["Hf", 0.7101, 0.7697, 0.7321], ["O", 0.0894, 0.6033, 0.9734], ["O", 0.3241, 0.6626, 0.5185], ["O", 0.3218, 0.4146, 0.4927], ["O", 0.0411, 0.7223, 0.8909], ["O", 0.8311, 0.8654, 0.6988], ["Ti", 0.4665, 0.3992, 0.6432], ["O", 0.316, 0.06, 0.6695], ["O", 0.4257, 0.3499, 0.9738], ["O", 0.2376, 0.0586, 0.8238], ["O", 0.6366, 0.1132, 0.8861], ["O", 0.5967, 0.3204, 0.8268], ["O", 0.5004, 0.494, 0.5235], ["O", 0.1208, 0.159, 0.9695], ["O", 0.5243, 0.062, 0.5219], ["Ti", 0.4194, 0.7599, 0.5518], ["O", 0.7437, 0.1105, 0.7984], ["O", 0.2488, 0.6427, 0.6681], ["Hf", 0.762, 0.2931, 0.8044], ["O", 0.1344, 0.9117, 0.6452], ["O", 0.0205, 0.467, 0.8967], ["Ti", 0.3784, 0.3769, 0.9204], ["O", 0.9381, 0.4973, 0.5878], ["O", 0.6926, 0.4173, 0.9416], ["O", 0.2178, 0.0587, 0.741], ["O", 0.1254, 0.4208, 0.6512], ["O", 0.433, 0.619, 0.5848], ["O", 0.7528, 0.8851, 0.5539], ["O", 0.895, 0.9548, 0.8513], ["O", 0.5544, 0.2716, 0.6675], ["O", 0.4926, 0.7198, 0.8283], ["Ti", 0.4906, 0.3258, 0.7792], ["O", 0.3915, 0.8639, 0.502], ["O", 0.0876, 0.8474, 0.8109], ["Hf", 0.9934, 0.2136, 0.7575], ["O", 0.1695, 0.5678, 0.577], ["Ti", 0.154, 0.8641, 0.5847], ["O", 0.4117, 0.0369, 0.8773], ["O", 0.9627, 0.1691, 0.5642], ["O", 0.4493, 0.5065, 0.6822], ["O", 0.3971, 0.236, 0.7379], ["O", 0.1419, 0.2796, 0.7709], ["Hf", 0.7143, 0.2402, 0.924], ["Hf", 0.1465, 0.0558, 0.681], ["O", 0.8982, 0.79, 0.9713], ["O", 0.8929, 0.3112, 0.9543], ["O", 0.8433, 0.573, 0.9389], ["O", 0.3425, 0.4098, 0.5997], ["Hf", 0.3194, 0.5123, 0.5483], ["O", 0.9316, 0.3884, 0.4978], ["O", 0.2989, 0.8001, 0.5921], ["Ti", 0.6487, 0.8148, 0.5865], ["Ti", 0.886, 0.4349, 0.9155], ["Ti", 0.4799, 0.8978, 0.7253], ["O", 0.5469, 0.741, 0.7182], ["O", 0.0551, 0.7403, 0.605], ["O", 0.4645, 0.0863, 0.616]]}, "definitions": "The barrier for holes is the channel's valence edge less the insulator's, and that for electrons is the insulator's conduction edge less the channel's. By our own rule, the glass's valence edge passes over one filled level for every 20 anions, which in oxides usually puts it 0.2 to 0.7 eV under the highest, and with nitrogen can put it further. Its conduction edge passes over up to as many empty levels that are spread over fewer than ten atoms.", "run_times": ["r²SCAN and HSE06 on the channel's crystal in our DFT code (8 atoms): 279 s on 16 vCPUs (AMD EPYC).", "melt, quench and vibrations of the glass with PET-MAD, 6 runs (102 atoms): 2,140 to 2,190 s each on 4 vCPUs (AMD EPYC).", "r²SCAN relaxation of the glass in our DFT code, 6 runs (102 atoms): 198 to 529 s each on 16 vCPUs (AMD EPYC, Intel Xeon).", "levels of the glass in our DFT code, once with HSE06 and twice with dielectric-dependent PBE0, 6 runs (102 atoms): 435 to 1,007 s each on 16 vCPUs (AMD EPYC, Intel Xeon).", "melt and quench of the insulator on the channel with PET-MAD, 10 runs (238 atoms): 648 to 1,437 s each on 16 vCPUs (AMD EPYC, Intel Xeon).", "r²SCAN relaxation of the stack in our DFT code, 10 runs (238 atoms): 270 to 818 s each on 16 vCPUs (AMD EPYC, Intel Xeon)."]}